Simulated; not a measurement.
{"formula": "Ta2AuAl3", "space_group": "P6_3/mmc", "property": "plasma frequency and Fermi velocity", "method": {"name": "r²SCAN", "program": "The DFT code and BoltzTraP2 26.3.1", "known_error": "In our tests on 28 metals, its plasma frequencies missed the measured ones by 13% in the median and were mostly too high, most of all in the magnets Fe and FeSn, at 1.7 and 2.6 times the measured."}, "notes": ["BoltzTraP2 interpolated the bands from 585 irreducible k-points. The sums over the Fermi surface are at 300 K, without spin–orbit coupling. The plasma frequency is Drude's, unscreened. All electrons are taken to have one mean free path λ, which isn't calculated. Correlations that make electrons heavier are left out."], "structure": {"cell": {"a": 5.187, "c": 8.117}, "sites": [["Ta", "4f", "1/3", "2/3", 0.0723], ["Au", "2a", 0, 0, 0], ["Al", "6h", 0.8271, 0.6542, 0.25]], "relaxed_in": "r²SCAN", "starting_structure": "a calculated one from the Alexandria database"}, "values": {"plasma_frequency_eV": 2.68, "rms_fermi_velocity_1e5_m_per_s": 4.57, "resistivity_times_mean_free_path_1e-16_ohm_m2": 32.2, "lowest_plasma_frequency_eV": 2.18, "highest_plasma_frequency_eV": 3.46, "resistivity_times_mean_free_path_along_best_axis_1e-16_ohm_m2": 19.7, "resistivity_times_mean_free_path_along_worst_axis_1e-16_ohm_m2": 46.9}, "ground_state": {"method": "r²SCAN", "program": "dft", "energy_above_hull_meV_per_atom": 0, "magnetic_order": "none"}, "notes_on_the_results": {"notes": ["The plasma frequency is 2.18 eV in the ab plane and 3.46 along c, with a root mean square of 2.68. On their own k-mesh, these sums have 0.21 states per eV and atom at the Fermi level.", "The resistivity times λ is 46.9 × 10⁻¹⁶ Ω m² in the ab plane and 19.7 along c, with a harmonic mean of 32.2."]}, "run_times": {"this_property": ["r²SCAN single point with band energies (12 atoms, 320 k-points, bands at 48 k-points): 18 s on 4 vCPUs (AMD EPYC).", "r²SCAN single point with band energies, 6 runs (12 atoms, 320 k-points): from 8 s (bands at 105 k-points) to 16 s (bands at 585 k-points) on 16 vCPUs (AMD EPYC), summing to 77 s.", "BoltzTraP2, band interpolation and Boltzmann transport, 4 runs (12 atoms, 4 bands): from 2 s (48 irreducible k-points) to 4 s (585 irreducible k-points) on 4 vCPUs (AMD EPYC), summing to 12 s.", "Together these used 23 vCPU-minutes."]}}